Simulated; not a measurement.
{"formula": "Nb3Fe5Co3Al", "space_group": "P3m1", "property": "magnetocrystalline anisotropy and orbital moments", "method": {"name": "r²SCAN with spin–orbit coupling, in the projected form, by second variation, summed by tetrahedra, without the spins' canting", "program": "dft", "known_error": "On 20 ferromagnetic metals in our tests, given their measured structures and orders, it had the measured easy direction for 16 and the anisotropy constant within a factor of two for 10, but another order can reverse its sign. r²SCAN has no unique form for spins that can tilt. On 60 random magnets with small cells, in the DFT code but with smearing, older PAW data and coarser k-meshes, the spin–orbit part in its multicollinear form, which we trust less, differed from the projected form's by a median of 21%, and had the other sign for 6."}, "notes": ["The anisotropy is for 0 K, and includes the dipolar energy. We haven't tested the orbital moments against measurements.", "An element's sites are numbered as they come in the structure.", "The remaining notes are on the crystal's structure and ground state.", "r²SCAN puts the magnetic metals Cr, Fe and Co too low in energy beside many of their compounds, so one that has been made can seem unstable, most of all where that element is among its competing phases.", "r²SCAN can give a metal moments that are too large, or that the real one lacks, and can choose the wrong order."], "values": {"anisotropy_constant_MJ_per_m3": -1.4, "anisotropy_energy_meV_per_magnetic_atom": -0.17, "easy_plane_at_right_angles_to": "c", "direction_is_clear_of_the_k_point_error": true, "field_that_turns_it_out_of_the_plane_T": 3.4, "spin_magnetisation_T": 1.03, "orbital_moments_μB": {"spins along c": {"Nb1": -0.017, "Nb2": -0.009, "Nb3": -0.014, "Fe1": 0.053, "Fe2": 0.046, "Fe3": 0.047, "Co": 0.075, "Al": -0.002}, "spins along a": {"Nb1": -0.022, "Nb2": -0.016, "Nb3": -0.016, "Fe1": 0.051, "Fe2": 0.051, "Fe3": 0.051, "Co": 0.087, "Al": -0.004}}}, "structure": {"cell": {"a": 4.838, "c": 7.752}, "sites": [["Nb", "1a", 0, 0, 0], ["Nb", "1a", 0, 0, 0.3809], ["Nb", "1b", "1/3", "2/3", 0.506], ["Fe", "1c", "2/3", "1/3", 0.426], ["Fe", "1c", "2/3", "1/3", 0.9483], ["Fe", "3d", 0.8344, 0.1656, 0.6913], ["Co", "3d", 0.4939, 0.5061, 0.188], ["Al", "1b", "1/3", "2/3", 0.8822]], "relaxed_in": "r²SCAN", "starting_structure": "a calculated one, made by putting other elements into a structure from the Materials Project or the Crystallography Open Database and relaxing it with the learned potential PET-OMat"}, "ground_state": {"method": "r²SCAN", "program": "dft", "energy_above_hull_meV_per_atom": 118, "magnetic_order": "ferrimagnetic"}, "notes_on_the_results": {"notes": ["Spin–orbit coupling is added to the collinear state by second variation. In r²SCAN the spin moments within atomic spheres are Nb1 −0.63, Nb2 −0.28, Nb3 −0.47, Fe1 2.59, Fe2 2.60, Fe3 2.42, Co 1.47, Al −0.08 μB. The magnetic atoms are taken to be those of Fe1, Fe2, Fe3 and Co.", "The spins lie in the plane at right angles to c. Along c they cost 0.171 meV per magnetic atom more, so K = −1.40 MJ/m³, to within about 0.06 from the k-points and how they are summed.", "In meV per magnetic atom, the energy along a less that along c is made of −0.169 from spin–orbit coupling in second variation with smearing, −0.009 from removing the smearing and +0.007 from the dipolar fields between the atoms (without a sample's shape). Half the change in each element's spin–orbit energy is Nb −0.046, Fe −0.052, Co −0.067, Al +0.000. That splits what two elements cause together equally between them, and would add up to the first part if second order were exact.", "Orbital moments are means over a site's atoms, projected on orthogonalised (Löwdin) atomic orbitals, in second variation, and positive where parallel to the atom's spin.", "As a magnet it has no easy axis, and so no magnetic hardness.", "The dipolar part is summed over the spin density of the run without spin–orbit coupling. It leaves out each atom's field on itself, taking an atom to be all the points that lie nearest to it. With touching spheres as the atoms, it would be +0.006 meV per magnetic atom, in place of +0.007.", "In its projected form, r²SCAN sees the spin density only along the direction that is being tested, so a tilt of the spins away from that direction has no exchange field. Symmetry lets the spins cant when they lie along some of these directions. The projected form leaves out the energy of that canting, which can exceed the whole anisotropy, and reverse its sign.", "The finest k-mesh has 2,304 points. The directions' energies are summed on it by tetrahedra, which have no smearing but converge more slowly with the k-mesh. The density, the spin and orbital moments and the elements' shares have a Gaussian smearing of 0.1 eV. The PAW data and the cutoff, of 561 eV, are the defaults of the DFT code."]}, "run_times": {"this_property": ["r²SCAN single point (12 atoms, 288 k-points, spin-polarised): 67 s on 4 vCPUs (Intel Xeon).", "NumPy and SciPy, dipolar sum over the spin density: 10 s on 4 vCPUs (Intel Xeon).", "r²SCAN single point with force-theorem magnetic anisotropy, continued from the converged state (12 atoms, 288 k-points, 2,304-point k-mesh for the non-self-consistent bands, spin-polarised): 11 min on 4 vCPUs (Intel Xeon).", "Together these used 48 vCPU-minutes."]}}